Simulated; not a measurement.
{"formula": "BiSc3S6", "space_group": "P2_1/m", "property": "orbital make-up of the electronic states", "method": {"name": "r²SCAN, with Löwdin's projections of the states", "program": "our DFT code", "known_error": "In our tests on 61 crystals, our DFT code and VASP agreed within 0.05 eV on a centre and 1 point on a share nine times in ten, but another choice of orbitals often changes a share by 10 to 60% of itself, and typically moves a centre by 0.1 eV, or by 0.3 for an early metal's d and 0.7 for a metal's p."}, "notes": ["Our DFT code projects the states on free atoms' orbitals, made orthogonal by Löwdin's method, and our own script averages over energy, so counts and shares are approximate.", "A shell's centre is the mean energy of the middle 80% of its filled states, over all its element's atoms, and its marks are the means around their 10% and 90% points. Its count includes its share of the bonds, so a formally empty shell has one too.", "Energies are from the valence-band top, and states are counted down to −17 eV. A shell may have gaps between its marks, so its centre is a mean and needn't be a level. Weight in a distant band can pull a mark far out, and the centre too.", "The shares of the highest filled and the lowest empty state are means over any states that are degenerate with them. Those within 0.3 eV can differ, since a flatter band nearby can outweigh that state.", "The rest of the states lies in shells that aren't named, such as most elements' outer s, or in no orbital, as between the atoms. Most metals' empty p shells aren't projected on, so their neighbours' counts and shares take in part of that weight.", "The d shell of Sc is wide enough to take in part of the neighbours' states, so its weight in the filled states can be too high.", "These states are calculated without spin–orbit coupling, which would split Bi 6p.", "The remaining notes are on the crystal's structure and ground state.", "Without spin–orbit coupling, the gap in r²SCAN of a compound of Pb, Bi or Po can be far wider than the real one, as it is in PbTe and Bi₂Te₃.", "With spin–orbit coupling a gap in r²SCAN is usually too narrow, so it needn't be nearer the real one than the gap without."], "structure": {"cell": {"a": 10.748, "b": 3.813, "c": 10.882, "beta": 109.63}, "sites": [["Bi", "2e", 0.0355, 0.25, 0.1917], ["Sc", "2e", 0.1607, 0.25, 0.5858], ["Sc", "2e", 0.4416, 0.25, 0.337], ["Sc", "2e", 0.6693, 0.25, 0.9953], ["S", "2e", 0.1223, 0.25, 0.97], ["S", "2e", 0.3911, 0.25, 0.5576], ["S", "2e", 0.4801, 0.25, 0.1144], ["S", "2e", 0.7215, 0.25, 0.7715], ["S", "2e", 0.7976, 0.25, 0.247], ["S", "2e", 0.9197, 0.25, 0.5837]], "relaxed_in": "r²SCAN", "starting_structure": "a calculated one from the Alexandria database"}, "values": {"filled_shells": {"Bi 6s": {"electrons_per_atom": 2.0, "centre_eV": -10.02, "lower_mark_eV": -13.7, "upper_mark_eV": -3.3}, "Bi 6p": {"electrons_per_atom": 2.1, "centre_eV": null, "lower_mark_eV": null, "upper_mark_eV": -1.7}, "Sc 3d": {"electrons_per_atom": 1.6, "centre_eV": null, "lower_mark_eV": null, "upper_mark_eV": -1.0}, "S 3p": {"electrons_per_atom": 4.8, "centre_eV": -2.27, "lower_mark_eV": -4.1, "upper_mark_eV": -0.8}}, "shares_within_0.3_eV_of_the_valence_band_top_percent": {"S 3p": 89, "Sc 3d": 5, "Bi 6s": 2, "Bi 6p": 2, "the rest": 2}, "shares_within_0.3_eV_of_the_conduction_band_bottom_percent": {"Sc 3d": 77, "Bi 6p": 7, "S 3p": 7, "the rest": 9}, "shares_of_the_highest_filled_state_percent": {"S 3p": 93, "Sc 3d": 3, "Bi 6s": 1, "the rest": 2}, "shares_of_the_lowest_empty_state_percent": {"Sc 3d": 76, "S 3p": 7, "Bi 6p": 4, "the rest": 12}}, "ground_state": {"method": "r²SCAN", "program": "our DFT code", "energy_above_hull_meV_per_atom": 47, "magnetic_order": "none"}, "notes_on_the_results": {"notes": ["Part of Bi 6p lies far down, among the s bands, which pull its lower mark down to −12.5 eV, and can pull its centre too, which comes out at −4.66 eV, so neither is given as a value.", "Part of Sc 3d lies far down, among the s bands, which pull its lower mark down to −9.3 eV, and can pull its centre too, which comes out at −2.73 eV, so neither is given as a value."]}, "run_times": {"this_property": ["Our DFT code, r²SCAN single point with density of states (20 atoms, 63 k-points, 540-point k-mesh for the density of states): 36 s on 16 vCPUs (AMD EPYC)."]}}